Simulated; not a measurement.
{"formula": "YNbO4", "space_group": "I4_1/a", "property": "lattice thermal conductivity", "of": {"temperature_K": 600}, "method": {"name": "the phonons' Boltzmann equation by relaxation times, with three-phonon and isotope scattering, and wave-like tunnelling between branches, on forces from r²SCAN", "program": "The DFT code and phono3py 4.13, with our own scripts for the force constants", "known_error": "In our tests near 300 K, some in PBEsol, crystals that were too anharmonic for this method or had imaginary modes came out at 0.3 to 4 times the measured value."}, "notes": ["Wavevectors q are in the reciprocal axes of the conventional cell.", "The remaining notes are on the crystal's structure and ground state.", "A measured crystal that otherwise matches it is reported with a distortion to a lower symmetry, which the calculated one lacks.", "In a wide-gap oxide of Ti, V, Nb, Ta, Mo or W, the gap in r²SCAN is typically 0 to 15% below the measured edge of absorption, by our tests."], "caution": "Some of these results are doubtful; see the notes after them.", "structure": {"origin_choice": 2, "cell": {"a": 5.198, "c": 10.983}, "sites": [["Y", "4a", 0, 0.25, 0.125], ["Nb", "4b", 0, 0.25, 0.625], ["O", "16f", 0.1774, 0, 0.2853]], "relaxed_in": "r²SCAN", "starting_structure": "a calculated one from the Materials Project"}, "values": {"conductivity_W_per_m_K": null}, "ground_state": {"method": "r²SCAN", "program": "dft", "energy_above_hull_meV_per_atom": 0, "magnetic_order": "none"}, "notes_on_the_results": {"notes": ["The conductivity isn't settled, since the fitted force constants give imaginary phonons, among them one of 24i cm⁻¹ at q = (1/3, 1/12, 1/12) (in the Brillouin zone of I4_1/a), with 41% of its kinetic energy on Nb, 35% on O and 24% on Y, so the crystal may be unstable at 0 K in this method, though the error from the fit or the k-points can be as large in a soft mode.", "With the imaginary modes simply left out, phono3py gives 3.4 W/(m K) at 600 K, as a mean over directions, with principal values from 2.3 to 3.9. That is by relaxation times and tunnelling, and without four-phonon scattering. It may be far off, and counts as no value. In our test in DFT, five real crystals with modes of up to 110i cm⁻¹ came out at 0.3 to 1.9 times their measured conductivities.", "Its harmonic spectrum, by frozen waves, leaves it unsettled whether any mode is imaginary. The lowest came out at 10i cm⁻¹ at q = (3/8, 1/8, 0)."]}, "run_times": {"this_property": ["Drawing of randomly displaced supercells: 2 s on 4 vCPUs (AMD EPYC).", "r²SCAN single point, 44 runs: from 7 s (60 atoms, 6 k-points) to 14 s (60 atoms, 12 k-points) on 16 vCPUs (AMD EPYC), summing to 6.6 min.", "r²SCAN single point, 78 runs: from 9 s (36 atoms, 2×2×2 k-mesh) to 21 s (48 atoms, 2×2×2 k-mesh) on 4 vCPUs (AMD EPYC), summing to 19 min.", "r²SCAN DFPT permittivity and Born charges with their ground state (12 atoms, 75 k-points, further k-points of its own for the field's response): 7 s on 16 vCPUs (AMD EPYC).", "phono3py, harmonic phonons, after a fit of force constants to given forces (12 atoms, 810 q-points): 37 s on 16 vCPUs (AMD EPYC).", "phono3py, phonon Boltzmann transport by relaxation times with three-phonon scattering, after a fit of force constants to given forces (12 atoms, 810 q-points): 2.4 min on 16 vCPUs (AMD EPYC).", "Together these used 3.9 vCPU-hours."]}}